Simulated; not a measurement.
{"series": "Ir adatoms at steps of Os", "what_changes": "the step", "about": "These values are gathered from the members' own records, and the series may have further members that aren't given here. A pair of members is compared in the methods that have both. The methods disagree on it if two put it in opposite orders, each by more than any stated margin, and it's otherwise too close to tell if one is within that margin. Signs are counted likewise. A percentage is null where the mean size is within the margin. Agreement between methods doesn't show that they're right.", "quantities": [{"quantity": "barrier for hopping along the step's foot, in eV", "methods_and_checks": ["Plane-wave PAW in the DFT code. Sites and paths were searched on a learned potential that was corrected to each member's first method, and were converged in every semilocal one, while any hybrid's values are single points. The steps lie only four to six rows apart, and wider terraces weren't tried. That, the slab's thinness and its k-mesh can each move a small value by a large part of itself. A barrier for hopping is the highest saddle on the lowest route that was found from the adatom's lowest site to a copy of it, less that site's energy. Against 5 measured barriers along steps, r²SCAN+rVV10's median error is 35% (0.27 eV), and against 10 measured Ehrlich–Schwoebel barriers it is 0.15 eV (120% of their mean size), with 0.68 eV the worst. PBEsol's are 39% and 136%, and RPBE's 30% and 98%. Always guessing the median measured value would err by 18% and 0.05 eV (44%), so both miss our marks. It was noticed afterwards that one measured descent probably counts from a trap at the step's brink. Counted so, r²SCAN+rVV10's median error falls to 0.10 eV (85%), which still misses. Real steps have kinks, at which descent can be easier."], "members": [{"member": "a B step (with a triangular microfacet) of Os(0001)", "r²SCAN+rVV10": 0.861, "PBEsol": 0.898, "RPBE": 0.779}, {"member": "an A step (with a square microfacet) of Os(0001)", "r²SCAN+rVV10": 1.501, "PBEsol": 1.506, "RPBE": 1.352}], "agreement": {"margin": 0.02, "all methods": {"on_each_member's_sign": {"agree": 2, "disagree": 0}, "on_each_pair's_order": {"agree": 1, "disagree": 0}}, "PBEsol against r²SCAN+rVV10": {"on_each_member's_sign": {"agree": 2, "disagree": 0}, "on_each_pair's_order": {"agree": 1, "disagree": 0}, "mean_difference": 0.021, "mean_absolute_difference_as_percent_of_the_mean_size": 1.8, "mean_absolute_difference_in_changes_between_members_as_percent_of_their_mean_size": 5.0}, "RPBE against r²SCAN+rVV10": {"on_each_member's_sign": {"agree": 2, "disagree": 0}, "on_each_pair's_order": {"agree": 1, "disagree": 0}, "mean_difference": -0.115, "mean_absolute_difference_as_percent_of_the_mean_size": 9.8, "mean_absolute_difference_in_changes_between_members_as_percent_of_their_mean_size": 10.5}}}, {"quantity": "Ehrlich–Schwoebel barrier, by a hop, in eV", "methods_and_checks": ["Plane-wave PAW in the DFT code. Sites and paths were searched on a learned potential that was corrected to each member's first method, and were converged in every semilocal one, while any hybrid's values are single points. The steps lie only four to six rows apart, and wider terraces weren't tried. That, the slab's thinness and its k-mesh can each move a small value by a large part of itself. An Ehrlich–Schwoebel barrier is the descent's saddle less that of the terrace's hop. Against 5 measured barriers along steps, r²SCAN+rVV10's median error is 35% (0.27 eV), and against 10 measured Ehrlich–Schwoebel barriers it is 0.15 eV (120% of their mean size), with 0.68 eV the worst. PBEsol's are 39% and 136%, and RPBE's 30% and 98%. Always guessing the median measured value would err by 18% and 0.05 eV (44%), so both miss our marks. It was noticed afterwards that one measured descent probably counts from a trap at the step's brink. Counted so, r²SCAN+rVV10's median error falls to 0.10 eV (85%), which still misses. Real steps have kinks, at which descent can be easier."], "members": [{"member": "a B step (with a triangular microfacet) of Os(0001)", "r²SCAN+rVV10": -0.408, "PBEsol": -0.421, "RPBE": -0.47}, {"member": "an A step (with a square microfacet) of Os(0001)", "r²SCAN+rVV10": -0.338, "PBEsol": -0.325, "RPBE": -0.454}], "agreement": {"margin": 0.02, "all methods": {"on_each_member's_sign": {"agree": 2, "disagree": 0}, "on_each_pair's_order": {"agree": 0, "disagree": 0, "too_close_to_tell": 1}}, "PBEsol against r²SCAN+rVV10": {"on_each_member's_sign": {"agree": 2, "disagree": 0}, "on_each_pair's_order": {"agree": 1, "disagree": 0}, "mean_difference": 0.0, "mean_absolute_difference_as_percent_of_the_mean_size": 3.5, "mean_absolute_difference_in_changes_between_members_as_percent_of_their_mean_size": 37.1}, "RPBE against r²SCAN+rVV10": {"on_each_member's_sign": {"agree": 2, "disagree": 0}, "on_each_pair's_order": {"agree": 0, "disagree": 0, "too_close_to_tell": 1}, "mean_difference": -0.089, "mean_absolute_difference_as_percent_of_the_mean_size": 23.9, "mean_absolute_difference_in_changes_between_members_as_percent_of_their_mean_size": 77.1}}}, {"quantity": "energy at the step's foot, from the terrace, in eV", "methods_and_checks": ["Plane-wave PAW in the DFT code. Sites and paths were searched on a learned potential that was corrected to each member's first method, and were converged in every semilocal one, while any hybrid's values are single points. The steps lie only four to six rows apart, and wider terraces weren't tried. That, the slab's thinness and its k-mesh can each move a small value by a large part of itself. It is negative where the step's foot binds the adatom more strongly than the terrace does. It wasn't checked against measurements."], "members": [{"member": "a B step (with a triangular microfacet) of Os(0001)", "r²SCAN+rVV10": -0.741, "PBEsol": -0.843, "RPBE": -0.576}, {"member": "an A step (with a square microfacet) of Os(0001)", "r²SCAN+rVV10": -1.556, "PBEsol": -1.57, "RPBE": -1.298}], "agreement": {"margin": 0.02, "all methods": {"on_each_member's_sign": {"agree": 2, "disagree": 0}, "on_each_pair's_order": {"agree": 1, "disagree": 0}}, "PBEsol against r²SCAN+rVV10": {"on_each_member's_sign": {"agree": 2, "disagree": 0}, "on_each_pair's_order": {"agree": 1, "disagree": 0}, "mean_difference": -0.058, "mean_absolute_difference_as_percent_of_the_mean_size": 5.1, "mean_absolute_difference_in_changes_between_members_as_percent_of_their_mean_size": 10.8}, "RPBE against r²SCAN+rVV10": {"on_each_member's_sign": {"agree": 2, "disagree": 0}, "on_each_pair's_order": {"agree": 1, "disagree": 0}, "mean_difference": 0.212, "mean_absolute_difference_as_percent_of_the_mean_size": 18.4, "mean_absolute_difference_in_changes_between_members_as_percent_of_their_mean_size": 11.4}}}, {"quantity": "adsorption energy at the step's foot, in eV", "methods_and_checks": ["Plane-wave PAW in the DFT code. Sites and paths were searched on a learned potential that was corrected to each member's first method, and were converged in every semilocal one, while any hybrid's values are single points. The steps lie only four to six rows apart, and wider terraces weren't tried. That, the slab's thinness and its k-mesh can each move a small value by a large part of itself. An adsorption energy is from the clean slab and the free atom, and is negative where the atom binds. Against 26 measured adsorption energies of metal atoms, nearly all on metals, r²SCAN+rVV10's median error is 26% (0.53 eV; always guessing the measured median gives 15%), and it binds too strongly in 21. That misses our mark of 10%."], "members": [{"member": "a B step (with a triangular microfacet) of Os(0001)", "r²SCAN+rVV10": -7.05, "PBEsol": -7.875, "RPBE": -6.183}, {"member": "an A step (with a square microfacet) of Os(0001)", "r²SCAN+rVV10": -7.915, "PBEsol": -8.652, "RPBE": -6.942}], "agreement": {"margin": 0.02, "all methods": {"on_each_member's_sign": {"agree": 2, "disagree": 0}, "on_each_pair's_order": {"agree": 1, "disagree": 0}}, "PBEsol against r²SCAN+rVV10": {"on_each_member's_sign": {"agree": 2, "disagree": 0}, "on_each_pair's_order": {"agree": 1, "disagree": 0}, "mean_difference": -0.781, "mean_absolute_difference_as_percent_of_the_mean_size": 10.4, "mean_absolute_difference_in_changes_between_members_as_percent_of_their_mean_size": 10.2}, "RPBE against r²SCAN+rVV10": {"on_each_member's_sign": {"agree": 2, "disagree": 0}, "on_each_pair's_order": {"agree": 1, "disagree": 0}, "mean_difference": 0.92, "mean_absolute_difference_as_percent_of_the_mean_size": 12.3, "mean_absolute_difference_in_changes_between_members_as_percent_of_their_mean_size": 12.3}}}]}